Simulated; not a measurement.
{"formula": "SrMgAgSn2", "space_group": "I-4m2", "property": "Bader charges", "method": {"name": "r²SCAN, with Bader's analysis of the density", "program": "our DFT code", "known_error": "In our tests on over 100 crystals, our DFT code's and VASP's mean charges of an element differed by 0.01 e in the median, and by about 0.3 e at most, in perchlorates, where our DFT code's match a calculation with all the electrons."}, "notes": ["A Bader charge is not an oxidation state: in a salt it's usually smaller, and in an alloy it also counts how the atoms share the space.", "Our own script averages the atoms' charges, and gives any maximum of the density on a bond between two like atoms of a non-metal or metalloid to those atoms.", "Electrons between the atoms, as in an electride, count as an atom's unless the density has a maximum there.", "The values leave out spin–orbit coupling."], "structure": {"cell": {"a": 4.648, "c": 12.288}, "sites": [["Sr", "2a", 0, 0, 0], ["Mg", "2c", 0, 0.5, 0.25], ["Ag", "2d", 0, 0.5, 0.75], ["Sn", "4e", 0, 0, 0.3848]], "relaxed_in": "r²SCAN", "starting_structure": "a calculated one from the Open Quantum Materials Database"}, "values": {"mean_charges_e": {"Sr": 1.41, "Mg": 1.5, "Ag": -0.55, "Sn": -1.18}, "mean_basin_volumes_Å3": {"Sr": 21.3, "Mg": 7.7, "Ag": 26.9, "Sn": 38.4}}, "ground_state": {"method": "r²SCAN", "program": "our DFT code", "energy_above_hull_meV_per_atom": 0, "magnetic_order": "none"}, "run_times": {"this_property": ["Our DFT code, r²SCAN single point with Bader charges (5 atoms, 800 k-points): 16 s on 4 vCPUs (AMD EPYC)."]}}